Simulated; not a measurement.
{"formula": "Ti8CrSb2", "space_group": "Immm", "property": "electric field gradients and quadrupole couplings", "method": {"name": "r²SCAN", "program": "dft", "known_error": "In our tests on 74 crystals, none a known magnet or with a U, 83 quadrupole couplings lay typically 10% from the measured ones, but small ones can be far off, and in four salts with nearly degenerate d orbitals Fe's Mössbauer splittings were mostly 1.6 to 3 times too large."}, "notes": ["The gradients are for atoms at rest. Vzz is the tensor's principal value of largest size. A coupling is the size of eQVzz/h, for the isotope's tabulated quadrupole moment Q (Stone, IAEA, INDC(NDS)-0833, 2021). A site's number counts its element's sites in the structure's order.", "Spin–orbit coupling is left out, which can move the gradients at and beside Sb. In our tests it moved some heavy elements' by next to nothing, and Bi's in Bi₂Se₃ by over half.", "The gradients are those of the magnetic state, whose order, uneven filling of the orbitals or slight distortion can give a site a gradient or an asymmetry that the structure's symmetry forbids. Where it makes a site's atoms differ, the largest is given. An NQR line leaves out the hyperfine field of that order, which would split it.", "The remaining notes are on the crystal's structure and ground state.", "r²SCAN puts the magnetic metals Cr, Fe and Co too low in energy beside many of their compounds, so one that has been made can seem unstable, most of all where that element is among its competing phases.", "r²SCAN can give a metal moments that are too large, or that the real one lacks, and can choose the wrong order."], "caution": "Some of these results are doubtful; see the notes after them.", "values": {"sites": {"Ti1": {"Vzz_1e21_V_per_m2": -2.41, "asymmetry": 0.76, "isotope": "49Ti", "quadrupole_coupling_size_MHz": 14.4, "highest_NQR_line_MHz": 2.89}, "Ti2": {"Vzz_1e21_V_per_m2": 2.6, "asymmetry": 0.23, "isotope": "49Ti", "quadrupole_coupling_size_MHz": 15.5, "highest_NQR_line_MHz": 3.31}, "Ti3": {"Vzz_1e21_V_per_m2": 4.45, "asymmetry": 0.3, "isotope": "49Ti", "quadrupole_coupling_size_MHz": 26.6, "highest_NQR_line_MHz": 5.64}, "Cr": {"Vzz_1e21_V_per_m2": 4.97, "asymmetry": 0.62, "isotope": "53Cr", "quadrupole_coupling_size_MHz": 18.0, "highest_NQR_line_MHz": 9.58}, "Sb": {"Vzz_1e21_V_per_m2": 4.52, "asymmetry": 0.62, "Vzz_axis": "along b (towards a neighbouring Ti)", "isotope": "121Sb", "quadrupole_coupling_size_MHz": 59.3, "highest_NQR_line_MHz": 16.7}}}, "structure": {"cell": {"a": 4.695, "b": 6.166, "c": 13.2}, "sites": [["Ti", "4g", 0, 0.2526, 0], ["Ti", "4i", 0, 0, 0.1701], ["Ti", "8l", 0, 0.239, 0.3712], ["Cr", "2b", 0, 0.5, 0.5], ["Sb", "4j", 0.5, 0, 0.3131]], "relaxed_in": "r²SCAN", "starting_structure": "a calculated one from the Alexandria database"}, "ground_state": {"method": "r²SCAN", "program": "dft", "energy_above_hull_meV_per_atom": 85, "magnetic_order": "antiferromagnetic"}, "notes_on_the_results": {"notes": ["By Löwdin's projections, Sb's p orbital along the axis of Vzz holds 1.30 electrons, and the two across it 1.33 each on average. These counts move charge from anions to cations, so they compare only between sites with like neighbours, and to about 0.03 electron. In our tests an imbalance of under 0.2 electron followed the gradient poorly.", "At Ti1, Ti2, Ti3 and Cr, a coarser mesh of k-points may change the gradient by up to a quarter, or by 0.04 × 10²¹ V/m² where it is small."]}, "run_times": {"this_property": ["r²SCAN single point with electric field gradients, 2 runs (22 atoms, spin-polarised): 2.9 min (240 k-points) and 4.8 min (504 k-points) on 16 vCPUs (AMD EPYC).", "r²SCAN single point (22 atoms, 240 k-points, spin-polarised): 3.1 min on 16 vCPUs (AMD EPYC).", "Together these used 2.9 vCPU-hours."]}}